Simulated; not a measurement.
{"material": "amorphous Nb₀.₅Y₀.₅O₁.₇₁N₀.₁₉ on AlGaAs₂", "family": "amorphous insulators on silicon, germanium and other cubic channels", "design": {"channel": "AlGaAs2", "host": "Y", "guest": "Nb", "share": 0.5, "nitrogen": 0.1}, "what": "one cell of amorphous Nb₀.₅Y₀.₅O₁.₇₁N₀.₁₉", "formula": "Nb17Y17N6O59", "method": "Quenched from the melt with the learned potential PET-MAD, which also gave the vibrations, and relaxed with its cell in r²SCAN (our DFT code). The gap with vibrations is from one snapshot, so its difference from the gap at rest is noisy. A gap is at Γ. It passes over one filled level for every 20 anions, and up to as many empty ones that are spread over fewer than ten atoms. The optical permittivity is from r²SCAN in VASP.", "check_against_measurements": {"summary": "This method failed its check, against internal photoemission from one group on 12 channels and photoemission from seven groups on silicon. Between channels, a change in the insulator's conduction edge over the channel's valence edge was 0.68 eV off (root mean square), where 0.5 was allowed and predicting no change gives 0.70. A change of insulator was 0.69 eV off for electrons, against 0.64, and 0.87 for holes, against 0.92. Without silica, both were about twice as far off as predicting no change. Against internal photoemission, the conduction edges of insulators other than silica lay 0.5 eV too low on silicon, on average, and 0.5 eV too high on germanium. Barriers for holes were 0.7 eV too high on average, and Al₂O₃'s and HfO₂'s on silicon 0.9 to 2.3 eV too high. Nine of the alloy channels weren't compared, SiGe among them. The channel's gap, which the barrier for electrons subtracts, is unchecked, as are the density, the permittivity and the bonds.", "properties": {}}, "caveats": ["By our own rule, a cell is partly crystallised if its cations' strongest Bragg peak is over half a perfect crystal's. Glassy ones have 0.15 to 0.4 of it, and some lie between.", "The hybrid's gaps of these glasses can miss those of real films by about 2 eV either way. Silica's is 9.9 eV against a measured 8.9 (Afanas'ev and Stesmans, 2000)."], "quench_ps": 13.8, "partly_crystallised": false, "gap_ev": {"r2scan": 3.296, "hse06": 4.253, "dielectric_dependent_pbe0": 4.81, "dielectric_dependent_pbe0_with_vibrations": 4.6}, "cations": {"Nb": {"anions_around": 5.588, "median_bond_angstrom": 1.976}, "Y": {"anions_around": 7.0, "median_bond_angstrom": 2.311}}, "largest_force_left_ev_angstrom": 0.299, "structure_from_learned_potential": {"lattice_angstrom": [[11.351, 0.0, 0.0], [0.0, 11.351, 0.0], [0.0, 0.0, 11.351]], "sites_fractional": [["Nb", 0.6662, 0.7879, 0.2094], ["O", 0.3106, 0.6707, 0.6931], ["N", 0.32, 0.3115, 0.2504], ["O", 0.3923, 0.0669, 0.9293], ["Nb", 0.806, 0.902, 0.8997], ["Y", 0.8177, 0.0646, 0.287], ["Y", 0.2352, 0.1803, 0.8647], ["Y", 0.4017, 0.6182, 0.8688], ["O", 0.5767, 0.8107, 0.5571], ["O", 0.1878, 0.8627, 0.9959], ["O", 0.5683, 0.688, 0.7801], ["Y", 0.5865, 0.0881, 0.0732], ["O", 0.7205, 0.7899, 0.3754], ["O", 0.4965, 0.0276, 0.5966], ["O", 0.6684, 0.9364, 0.9757], ["Y", 0.2992, 0.1075, 0.2672], ["Y", 0.1553, 0.2983, 0.5342], ["N", 0.7924, 0.2354, 0.4053], ["Nb", 0.0904, 0.4914, 0.9236], ["O", 0.7426, 0.6418, 0.5938], ["O", 0.7345, 0.8911, 0.7382], ["O", 0.8961, 0.1417, 0.6305], ["O", 0.8139, 0.7203, 0.884], ["O", 0.805, 0.7537, 0.141], ["Y", 0.3203, 0.7971, 0.3176], ["Nb", 0.7564, 0.1694, 0.5555], ["O", 0.6143, 0.3693, 0.179], ["O", 0.1193, 0.6005, 0.5884], ["Y", 0.5787, 0.6485, 0.4359], ["Nb", 0.9934, 0.0728, 0.7586], ["Nb", 0.8371, 0.5649, 0.9168], ["O", 0.8901, 0.3766, 0.2112], ["O", 0.8669, 0.5105, 0.404], ["O", 0.9194, 0.9311, 0.3784], ["Nb", 0.4836, 0.3159, 0.2869], ["Nb", 0.2782, 0.5697, 0.5636], ["O", 0.0588, 0.2752, 0.3401], ["Nb", 0.3406, 0.9249, 0.9963], ["O", 0.1246, 0.8901, 0.2177], ["N", 0.7256, 0.5062, 0.0326], ["Nb", 0.0768, 0.9969, 0.0838], ["O", 0.492, 0.2895, 0.4456], ["O", 0.2112, 0.4709, 0.4094], ["O", 0.8971, 0.3204, 0.9858], ["O", 0.4534, 0.4979, 0.266], ["Y", 0.5559, 0.9448, 0.4155], ["Y", 0.7898, 0.8362, 0.5523], ["O", 0.5067, 0.7866, 0.3135], ["O", 0.9675, 0.0948, 0.1616], ["N", 0.0112, 0.6829, 0.2718], ["O", 0.2067, 0.6047, 0.9298], ["O", 0.9621, 0.7468, 0.53], ["Y", 0.0501, 0.2821, 0.1286], ["O", 0.2683, 0.9425, 0.6668], ["O", 0.3666, 0.9753, 0.4073], ["Y", 0.1148, 0.7043, 0.1049], ["Nb", 0.7476, 0.3142, 0.0537], ["O", 0.5658, 0.7059, 0.0923], ["O", 0.6542, 0.2507, 0.6477], ["O", 0.3706, 0.6488, 0.4511], ["O", 0.5065, 0.466, 0.7803], ["N", 0.1953, 0.1118, 0.0933], ["O", 0.2983, 0.4154, 0.6197], ["O", 0.9917, 0.5214, 0.7951], ["O", 0.0048, 0.9225, 0.6999], ["O", 0.4906, 0.1514, 0.2343], ["Y", 0.5424, 0.8765, 0.7299], ["O", 0.6579, 0.9619, 0.2257], ["Nb", 0.6311, 0.5572, 0.7047], ["Nb", 0.2693, 0.4804, 0.2566], ["O", 0.8553, 0.0589, 0.8533], ["Nb", 0.0262, 0.8056, 0.3743], ["N", 0.9755, 0.5666, 0.0236], ["Nb", 0.9145, 0.3495, 0.3822], ["O", 0.2715, 0.6503, 0.2021], ["O", 0.7694, 0.4898, 0.7724], ["O", 0.1496, 0.3357, 0.9404], ["Y", 0.9232, 0.5532, 0.59], ["O", 0.5563, 0.5017, 0.5642], ["O", 0.6368, 0.2452, 0.9607], ["Y", 0.4791, 0.3283, 0.6378], ["O", 0.4436, 0.5118, 0.0235], ["O", 0.3872, 0.9333, 0.1513], ["O", 0.1464, 0.4579, 0.149], ["O", 0.4176, 0.8187, 0.8985], ["O", 0.1101, 0.1879, 0.7087], ["O", 0.743, 0.1731, 0.1456], ["O", 0.0887, 0.0605, 0.8996], ["Nb", 0.3353, 0.0563, 0.574], ["O", 0.9785, 0.3712, 0.5437], ["O", 0.1773, 0.8164, 0.4548], ["Nb", 0.5676, 0.5388, 0.122], ["O", 0.6651, 0.6031, 0.2637], ["O", 0.3438, 0.1876, 0.6841], ["Y", 0.1397, 0.7957, 0.6412], ["O", 0.241, 0.1465, 0.4616], ["O", 0.942, 0.8974, 0.9987], ["Y", 0.8564, 0.5739, 0.2153], ["O", 0.7214, 0.0213, 0.4868]]}, "structure_after_r2scan": {"lattice_angstrom": [[11.561, -0.301, 0.36], [-0.301, 11.46, -0.371], [0.36, -0.371, 10.397]], "sites_fractional": [["Nb", 0.6621, 0.7918, 0.1694], ["O", 0.3576, 0.5453, 0.7032], ["N", 0.3098, 0.3104, 0.2377], ["O", 0.4784, 0.0062, 0.9076], ["Nb", 0.8172, 0.8689, 0.9056], ["Y", 0.8287, 0.0697, 0.3037], ["Y", 0.2103, 0.159, 0.8389], ["Y", 0.413, 0.6109, 0.9006], ["O", 0.6028, 0.8247, 0.5352], ["O", 0.1638, 0.8522, 0.9552], ["O", 0.5675, 0.6871, 0.7763], ["Y", 0.6234, 0.0702, 0.054], ["O", 0.7843, 0.7909, 0.2752], ["O", 0.4429, 0.9885, 0.6109], ["O", 0.6654, 0.8798, 0.0086], ["Y", 0.2974, 0.0834, 0.2463], ["Y", 0.1304, 0.2695, 0.5315], ["N", 0.7965, 0.251, 0.4381], ["Nb", 0.0969, 0.4811, 0.9257], ["O", 0.7389, 0.6571, 0.5766], ["O", 0.7287, 0.8806, 0.7565], ["O", 0.8259, 0.1916, 0.7225], ["O", 0.9096, 0.7295, 0.8123], ["O", 0.7899, 0.7226, 0.0204], ["Y", 0.3318, 0.7785, 0.3239], ["Nb", 0.7253, 0.1886, 0.5904], ["O", 0.6188, 0.3604, 0.1811], ["O", 0.1394, 0.6443, 0.636], ["Y", 0.5732, 0.6456, 0.439], ["Nb", 0.9326, 0.1192, 0.822], ["Nb", 0.859, 0.5857, 0.9222], ["O", 0.8966, 0.3886, 0.2063], ["O", 0.8722, 0.5291, 0.4162], ["O", 0.9268, 0.9484, 0.4124], ["Nb", 0.4719, 0.3063, 0.2763], ["Nb", 0.2706, 0.5716, 0.5634], ["O", 0.0489, 0.2853, 0.3379], ["Nb", 0.3399, 0.9271, 0.9713], ["O", 0.1427, 0.9162, 0.2252], ["N", 0.7417, 0.492, 0.0251], ["Nb", 0.0826, 0.9887, 0.0761], ["O", 0.4708, 0.2694, 0.4406], ["O", 0.2371, 0.5422, 0.3726], ["O", 0.9129, 0.2893, 0.9591], ["O", 0.4663, 0.4948, 0.2868], ["Y", 0.5521, 0.9598, 0.4184], ["Y", 0.7944, 0.8485, 0.5558], ["O", 0.5261, 0.7882, 0.2943], ["O", 0.0036, 0.0933, 0.1958], ["N", 0.0334, 0.7112, 0.2914], ["O", 0.2099, 0.5965, 0.9175], ["O", 0.9735, 0.7773, 0.5581], ["Y", 0.0442, 0.2773, 0.1203], ["O", 0.2136, 0.9785, 0.7224], ["O", 0.3714, 0.9728, 0.3839], ["Y", 0.1325, 0.7119, 0.0988], ["Nb", 0.7653, 0.3122, 0.0535], ["O", 0.5588, 0.6684, 0.0563], ["O", 0.5889, 0.243, 0.6495], ["O", 0.3843, 0.6841, 0.4946], ["O", 0.5354, 0.4618, 0.806], ["N", 0.2405, 0.0647, 0.0306], ["O", 0.2654, 0.4012, 0.5518], ["O", 0.9956, 0.5062, 0.7997], ["O", 0.9506, 0.9594, 0.7633], ["O", 0.4831, 0.1478, 0.1974], ["Y", 0.5337, 0.8706, 0.7403], ["O", 0.6651, 0.9698, 0.2353], ["Nb", 0.6396, 0.555, 0.7037], ["Nb", 0.2911, 0.4768, 0.2092], ["O", 0.8063, 0.0425, 0.9334], ["Nb", 0.0503, 0.8433, 0.3984], ["N", 0.9828, 0.5792, 0.0376], ["Nb", 0.914, 0.3688, 0.3938], ["O", 0.297, 0.6571, 0.1586], ["O", 0.7873, 0.515, 0.7564], ["O", 0.1634, 0.3332, 0.9111], ["Y", 0.9308, 0.5859, 0.6123], ["O", 0.5685, 0.4895, 0.5536], ["O", 0.6631, 0.2357, 0.9527], ["Y", 0.4364, 0.3564, 0.6388], ["O", 0.4234, 0.4741, 0.0547], ["O", 0.3718, 0.8974, 0.1327], ["O", 0.1489, 0.4551, 0.1244], ["O", 0.3758, 0.7958, 0.8528], ["O", 0.0599, 0.178, 0.7116], ["O", 0.766, 0.1809, 0.1595], ["O", 0.0442, 0.1166, 0.9547], ["Nb", 0.2943, 0.0264, 0.5639], ["O", 0.9923, 0.4046, 0.5501], ["O", 0.1953, 0.8627, 0.4883], ["Nb", 0.5784, 0.5174, 0.1174], ["O", 0.6654, 0.6111, 0.2474], ["O", 0.3106, 0.1848, 0.6543], ["Y", 0.0917, 0.8232, 0.732], ["O", 0.2078, 0.1083, 0.4428], ["O", 0.9489, 0.8978, 0.0207], ["Y", 0.8643, 0.6009, 0.2303], ["O", 0.7154, 0.0349, 0.5083]]}, "run_times": ["r²SCAN and HSE06 on the channel's crystal in our DFT code (8 atoms): 41 s on 16 vCPUs (AMD EPYC).", "melt, quench and vibrations of the glass with PET-MAD, 6 runs (99 atoms): 1,656 to 3,267 s each on 4 vCPUs (AMD EPYC).", "r²SCAN relaxation of the glass in our DFT code, 6 runs (99 atoms): 288 to 817 s each on 16 vCPUs (AMD EPYC, Intel Xeon).", "levels of the glass in our DFT code, once with HSE06 and twice with dielectric-dependent PBE0, 6 runs (99 atoms): 209 to 540 s each on 16 vCPUs (AMD EPYC, Intel Xeon).", "melt and quench of the insulator on the channel with PET-MAD, 10 runs (227 atoms): 966 to 1,343 s each on 16 vCPUs (AMD EPYC).", "r²SCAN relaxation of the stack in our DFT code, 10 runs (227 atoms): 185 to 435 s each on 16 vCPUs (AMD EPYC, Intel Xeon)."]}